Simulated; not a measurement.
{"formula": "C17H18FeO", "space_group": "P1", "property": "effective masses", "method": {"name": "r²SCAN+rVV10 without spin–orbit coupling or phonons, as the bare bands' conductivity masses, averaged over each edge's carriers at 300 K", "program": "The DFT code and BoltzTraP2 26.3.1"}, "notes": ["A carrier's mass is the harmonic mean over directions.", "The distance to the next band is the least at one k-point, among the states within 0.1 eV of the edge.", "A density-of-states mass gives the effective density of states at 300 K, and can lie under the conductivity mass where a band isn't parabolic.", "Values are capped at 50 mₑ. A heavier mass is only rough, and the interpolation's noise can make it far too light.", "Coordinates of k are in the reciprocal axes of the conventional cell."], "caution": "Some of these results are doubtful; see the notes after them.", "values": {"electron_mass_mₑ": 20, "electron_masses_by_direction_mₑ": {"at 4° from a": 8.4, "at 17° from the normal to the ac plane": 45, "at 18° from [01−1]": "over 50"}, "electron_density_of_states_mass_mₑ": 9.7, "effective_density_of_conduction_states_at_300_K_per_cm3": 7.6e+20, "conduction_bottom_at": "Γ", "distance_to_the_next_conduction_band_eV": 0.29, "hole_mass_mₑ": "over 50", "hole_masses_by_direction_mₑ": {"at 16° from a": "over 50", "at 2° from b": "over 50", "normal to the ab plane": "over 50"}, "hole_density_of_states_mass_mₑ": 25, "effective_density_of_valence_states_at_300_K_per_cm3": 3.1e+21, "valence_top_at": "zone-boundary point k = (0.5, 0, −0.5)", "distance_to_the_next_valence_band_eV": 0.01}, "structure": {"cell": {"a": 7.757, "b": 9.393, "c": 9.697, "alpha": 101.48, "beta": 102.01, "gamma": 107.66}, "sites": [["Fe", "1a", -0.0045, 0.0024, -0.0025], ["Fe", "1a", 0.4604, 0.4028, 0.7439], ["H", "1a", 0.0822, 0.0851, 0.303], ["H", "1a", 0.0676, 0.6112, 0.7175], ["H", "1a", 0.0872, 0.5637, 0.1169], ["H", "1a", 0.0848, 0.2924, 0.7516], ["H", "1a", 0.1301, 0.4093, 0.46], ["H", "1a", 0.1162, 0.8263, 0.2241], ["H", "1a", 0.1531, 0.0624, 0.7685], ["H", "1a", 0.1847, 0.3149, 0.1731], ["H", "1a", 0.2674, 0.6265, 0.0334], ["H", "1a", 0.2741, 0.1035, 0.543], ["H", "1a", 0.3242, 0.8338, 0.7055], ["H", "1a", 0.3589, 0.2955, 0.9755], ["H", "1a", 0.381, 0.074, 0.0249], ["H", "1a", 0.3798, 0.7075, 0.5726], ["H", "1a", 0.3715, 0.356, 0.4363], ["H", "1a", 0.4119, 0.0319, 0.3306], ["H", "1a", 0.5009, 0.9738, 0.1852], ["H", "1a", 0.5596, 0.1476, 0.7754], ["H", "1a", 0.5624, 0.7256, 0.853], ["H", "1a", 0.5436, 0.3635, 0.2392], ["H", "1a", 0.6558, 0.5626, 0.0371], ["H", "1a", 0.6224, -0.0126, 0.9107], ["H", "1a", 0.6858, 0.7758, 0.4731], ["H", "1a", 0.682, 0.3319, 0.1222], ["H", "1a", 0.7156, 0.549, 0.6029], ["H", "1a", 0.7168, 0.2788, 0.2876], ["H", "1a", 0.7434, 0.1188, 0.4775], ["H", "1a", 0.7357, 0.8852, 0.1427], ["H", "1a", 0.8064, 0.0563, 0.6352], ["H", "1a", 0.8361, 0.4225, 0.8129], ["H", "1a", 0.803, 0.6201, 0.2727], ["H", "1a", 0.8269, 0.8192, 0.7069], ["H", "1a", 0.8568, 0.6786, 0.9218], ["H", "1a", 0.9286, 0.0426, 0.503], ["H", "1a", 0.9037, 0.2512, 0.9284], ["H", "1a", 0.9262, 0.3693, 0.522], ["C", "1a", 0.043, 0.4624, 0.5115], ["C", "1a", 0.0528, 0.2166, 0.1356], ["C", "1a", 0.1125, 0.7262, 0.4935], ["C", "1a", 0.1206, 0.9824, 0.8335], ["C", "1a", 0.1464, 0.8612, 0.0199], ["C", "1a", 0.1655, 0.5804, 0.6606], ["C", "1a", 0.2137, 0.821, 0.1582], ["C", "1a", 0.2204, 0.385, 0.8038], ["C", "1a", 0.2209, 0.6559, 0.1311], ["C", "1a", 0.2422, 0.9871, 0.9686], ["C", "1a", 0.2665, 0.7249, 0.6178], ["C", "1a", 0.2849, 0.5263, 0.7635], ["C", "1a", 0.3659, 0.3864, 0.922], ["C", "1a", 0.3732, 0.6648, 0.2616], ["C", "1a", 0.4041, 0.2036, 0.5844], ["C", "1a", 0.4142, 0.9302, 0.2544], ["C", "1a", 0.4553, 0.3351, 0.5284], ["C", "1a", 0.4725, 0.6143, 0.8571], ["C", "1a", 0.4946, 0.8305, 0.3307], ["C", "1a", 0.5223, 0.5281, 0.9547], ["C", "1a", 0.5572, 0.2255, 0.7073], ["C", "1a", 0.6392, 0.4385, 0.617], ["C", "1a", 0.6535, 0.8712, 0.4398], ["C", "1a", 0.6851, 0.3657, 0.2379], ["C", "1a", 0.7029, 0.3706, 0.7275], ["C", "1a", 0.7544, 0.0444, -0.003], ["C", "1a", 0.7889, 0.0314, 0.5167], ["C", "1a", 0.8132, 0.9906, 0.1202], ["C", "1a", 0.8256, 0.5247, 0.3125], ["C", "1a", 0.9029, 0.1838, 0.0065], ["C", "1a", 0.9493, 0.8528, 0.8001], ["C", "1a", 0.9652, 0.7785, 0.9146], ["C", "1a", 0.9788, 0.5633, 0.4262], ["C", "1a", 0.9973, 0.0971, 0.2055], ["O", "1a", 0.0991, 0.8406, 0.4575], ["O", "1a", 0.3938, 0.555, 0.3034]], "relaxed_in": "r²SCAN+rVV10", "starting_structure": "a measured one from the Crystallography Open Database"}, "ground_state": {"method": "r²SCAN+rVV10", "program": "dft", "energy_above_hull_meV_per_atom": 182, "magnetic_order": "none"}, "notes_on_the_results": {"notes": ["Electrons, whose edge lies at Γ: 8.41 mₑ at 4° from a, 45.1 at 17° from the normal to the ac plane and 110 at 18° from [01−1], with a harmonic mean of 19.9. Their density-of-states mass, with all bands and valleys, is 9.70 mₑ. At the edge's own wavevector, the next band lies 0.45 eV higher. Among the states within 0.1 eV of the edge, that vertical distance falls to about 0.29 eV.", "Holes, whose edge lies at the zone-boundary point k = (0.5, 0, −0.5): 100 mₑ at 16° from a, 310 at 2° from b and 2800 normal to the ab plane, with a harmonic mean of 220. Their density-of-states mass, with all bands and valleys, is 25.0 mₑ. At the edge's own wavevector, the next band lies 0.03 eV lower. Among the states within 0.1 eV of the edge, that vertical distance falls to about 0.01 eV.", "The gap of these bands, 1.91 eV, is well under HSE06's with spin–orbit coupling, 3.35, so their edges may be other states than the real ones, or have other shapes.", "The remaining notes are on the crystal's structure and ground state.", "Its volume ends 5% smaller than in the measured structure from which it began. The calculation leaves out thermal and zero-point expansion.", "In our tests on crystals of molecules, so narrow a gap in r²SCAN+rVV10 was typically 40 to 50% narrower than HSE06's."], "on_the_method": {"known_error": "We have no test on crystals of molecules or on bands as narrow as its electrons' and holes', whose masses depend strongly on the functional, and whose real carriers often hop as small polarons."}}, "run_times": {"this_property": ["r²SCAN+rVV10 single point with band energies, 4 runs (74 atoms, 18 k-points): from 70 s (bands at 50 k-points) to 4.0 min (bands at 320 k-points) on 16 vCPUs, summing to 8.7 min.", "BoltzTraP2, band interpolation and Boltzmann transport (74 atoms, 8 bands, 126 irreducible k-points): 3 s on 4 vCPUs (AMD EPYC).", "Together these used 2.3 vCPU-hours."]}}